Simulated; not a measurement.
{"formula": "FeF2", "space_group": "P4_2/mnm", "property": "relaxed structure and ground state", "method": {"name": "revPBE+D3", "program": "dft", "in_general": "The crystal is relaxed with density functional theory in a plane-wave PAW code, using revPBE+D3, with spin. That is revPBE, a GGA functional, with the D3(BJ) correction for dispersion forces. DFT starts from a learned potential's guess (PET-MAD or PET-OMat) where that lies near the starting structure, and from the starting structure too where the guess goes far. A few collinear magnetic orders are tried wherever a moment survives, and the relaxation keeps the starting symmetry unless such an order lowers it. All this is at 0 K, for perfectly ordered crystals, without zero-point energy, spin–orbit coupling or a Hubbard U."}, "caution": "Some of these results are doubtful; see the notes after them.", "structure": {"cell": {"a": 4.71, "c": 3.369}, "sites": [["Fe", "2a", 0, 0, 0], ["F", "4f", 0.2987, 0.2987, 0]], "relaxed_in": "revPBE+D3", "starting_structure": "a measured one from the Crystallography Open Database", "before_relaxation": {"space_group": "P4_2/mnm", "cell": {"a": 4.695, "c": 3.31}, "sites": [["Fe", "2a", 0, 0, 0], ["F", "4f", 0.301, 0.301, 0]]}}, "values": {"volume_Å3_per_atom": 12.46, "density_g_per_cm3": 4.17, "formation_energy_eV_per_atom": -1.894, "band_gap_eV": 0.54, "least_direct_gap_eV": 0.54, "magnetic_order": "antiferromagnetic", "net_spin_moment_μB_per_formula_unit": 0.0, "largest_atomic_spin_moment_μB": 3.32}, "measured": ["Measured at an unlisted temperature: a = 4.695 Å and c = 3.310 Å (Baur and Khan, Acta Crystallographica B, 1971; COD 9007536). The relaxed volume is 2.4% larger. In the measured cell, the relaxed fractional coordinates put every atom within 0.02 Å of its measured place."], "notes_on_the_results": {"notes": ["Relaxed FeF₂: space group P4_2/mnm, 6 atoms in the primitive cell, 12.46 Å³ per atom, 4.17 g/cm³", "Neighbours: Fe has 6 F (2 at 1.99 and 4 at 2.15 Å) [FeF₆ octahedron, angles 77 to 103°]. F has 3 Fe (1 at 1.99 and 2 at 2.15 Å). The shortest Fe–Fe distance is 3.37 Å.", "Formation energy: −1.894 eV per atom, from ferromagnetic bcc Fe (space group Im-3m) and F₂ molecules.", "D3's coefficients for Fe aren't steady in this crystal. As its lengths go from 85% to 102%, their change moves D3's energy by 156 meV per atom, by the program s-dftd3. In our tests of HSE06+D3, crystals in which it moved by over 8 meV per atom typically came out 2% larger in volume than in r²SCAN+rVV10, and others 3% smaller. So this cell and its energy may be false.", "Magnetism: antiferromagnetic, with no net moment. Spins are parallel out to 3.37 Å, and opposed in all of the Fe–Fe pairs at 3.73 Å and in none at 4.71 Å. The spins form alternating (100) layers, 2.4 Å apart. The moments within atomic spheres, whose radii are about 0.4 of each atom's shortest bond and so grow with it, are Fe ±3.32 μB.", "This is the lowest state found from nine collinear starts. On the structure relaxed from parallel spins, rougher runs with fewer k-points give the states these energies in meV per Fe, by the share of Fe–Fe pairs that are opposed: this order (none at 3.39 Å, all at 3.74 Å and none at 4.71 Å), −45; none at 3.39 Å, half at 3.74 Å and half at 4.71 Å, −24; none at 3.39 Å, half at 3.74 Å and all at 4.71 Å, −23; half at 3.39 Å, half at 3.74 Å and half at 4.71 Å, −23; all at 3.39 Å, half at 3.74 Å and none at 4.71 Å, −22; parallel, 0. With each relaxed and with the full k-points, this state lies 47 meV per Fe below parallel spins. The list leaves out further states, from −22 up.", "Band gap (revPBE+D3): 0.54 eV, direct, at A."], "on_the_method": {"caveats": ["D3's coefficients for Fe aren't steady in this crystal. As its lengths go from 85% to 102%, their change moves D3's energy by 156 meV per atom, by the program s-dftd3. In our tests of HSE06+D3, crystals in which it moved by over 8 meV per atom typically came out 2% larger in volume than in r²SCAN+rVV10, and others 3% smaller. So this cell and its energy may be false.", "D3's coefficients change steeply with this crystal's size, which may have given it a false cell, energy, modulus or magnetic order."]}}, "run_times": {"this_calculation": ["revPBE+D3 single point, 16 runs: from 1 s (6 atoms, 144 k-points, light settings) to 61 s (24 atoms, 54 k-points, spin-polarised, light settings) on 4 vCPUs, summing to 2.1 min.", "revPBE+D3 relaxation, 2 runs (6 atoms, 216 k-points, spin-polarised): 20 s (7 steps) and 20 s (5 steps) on 4 vCPUs (AMD EPYC).", "revPBE+D3 single point with band energies, 2 runs (6 atoms, 504 k-points, spin-polarised): 12 s (bands at 40 k-points) and 19 s (bands at 265 k-points) on 4 vCPUs (AMD EPYC).", "s-dftd3, D3 dispersion energies at several volumes (6 atoms): 1 s on 4 vCPUs (AMD EPYC).", "Together these used 13 vCPU-minutes."]}}